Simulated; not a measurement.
{"material": "amorphous B₃₅Si₃₁C₂₅O₉ at 2.072 g/cm³", "family": "covalent amorphous films", "design": {"base": "B", "second": "O", "second_percent": 9, "third": "Si", "third_percent": 31, "fourth": "C", "fourth_percent": 25, "packing": 81}, "nominal_atomic_percent": {"B": 35.0, "C": 25.0, "O": 9.0, "Si": 31.0}, "method": "One cell of this glass, which learned potentials quenched from the melt and DFT then relaxed. One cell's values scatter about the glass's. Springs hindered gas molecules from forming while it was hot, and O from bonding to C or H. The density is an input. So fast a quench leaves far more dangling bonds than a real film has, and the composition may really crystallise or unmix. VASP then calculated the cells in r²SCAN+rVV10 at one k-point, without spin. A cell counts as relaxed if no force is over 0.15 eV/Å. A learned potential proposes how the ions follow a strain or a field, and directions in which it slides are pinned. That can leave one cell's modulus a fifth too high. The moduli are Voigt's averages, an upper bound. Neighbours are counted within 0.4 Å of the sum of their covalent radii but not across four-membered rings, and their means are over the atoms other than hydrogen. The mean bond length averages each kind of bond's median, and leaves out bonds to hydrogen. The formation energy is from the elements' crystals and molecules, whose runs had their own cutoff and k-meshes, with no correction. The electrons' responses are plain r²SCAN's. The spectrum is of independent electrons on a finer mesh, with the empty bands raised by HSE06's shift. The index is at 633 nm, from ε∞ in a finite field, with that spectrum's dispersion. A defect's absorption can pull a cell's index below √ε∞.", "check_against_measurements": {"summary": "Against measurements on deposited films, at their measured densities, this method's mean error, and its root-mean-square error in a change, were: Young's modulus 15% high and 31% (9 cases, and 4 with no value); index 31% high and 76% (10 cases, and 7 with no value); dielectric constant κ 4% low and 23% (13 cases, and 1 with no value). Over amorphous materials of all sorts, they were 1% high and 2% for 50 bond lengths, and 1% high and 13% for 53 coordination numbers. The index did no better than predicting no change. No formation energy or thermal conductivity was compared.", "properties": {"Young's modulus": {"bar": "missed, with an error in a change of 31%, against a bar of 22% and 143% for predicting no change", "least_change_taken_as_resolved": "37%"}, "dielectric constant κ": {"bar": "missed, with an error in a change of 23%, against a bar of 15% and 40% for predicting no change", "least_change_taken_as_resolved": "27%"}, "mean bond length": {"bar": "missed, with an error in a change of 2.7% among films, against a bar of 2% and 22% for predicting no change", "least_change_taken_as_resolved": "4%"}, "mean coordination number": {"bar": "missed, with an error in a change of 13% (15% among films), against a bar of 10% and 69% for predicting no change", "least_change_taken_as_resolved": "17%"}}, "failed": {"refractive index": "an error in a change of 76%, against a bar of 3.5% and 18% for predicting no change"}}, "doubts": ["Its gap in r²SCAN is under 0.25 eV on the spectrum's finer mesh, and defect levels often inflate such a cell's ε∞, which here is 15.8."], "atoms_in_the_cell": {"B": 34, "C": 24, "O": 9, "Si": 30}, "density_g_per_cm3": 2.072, "youngs_modulus_gpa": 117.673, "mean_coordination": 3.649, "mean_bond_length_angstrom": 1.844, "formation_energy_ev_per_atom": 0.016, "pressure_gpa": -5.554, "bulk_modulus_gpa": 80.082, "shear_modulus_gpa": 46.878, "electronic_dielectric_constant": 15.841, "hse06_gap_between_levels_at_gamma_ev": 0.765, "failures": [], "structure_from_the_learned_potential": {"cubic_cell_side_angstrom": 10.959, "positions_angstrom": {"B": [[7.764, 10.879, 3.29], [9.299, 2.074, 2.666], [6.053, 4.601, 8.17], [3.747, 3.065, 0.907], [7.932, 8.604, 8.833], [6.745, 5.666, 9.281], [2.546, 6.986, 3.739], [7.111, 10.1, 10.517], [1.311, 7.365, 8.632], [9.469, 8.94, 5.473], [7.167, 1.597, 2.894], [9.074, 4.834, 3.415], [2.446, 1.906, 1.086], [3.058, 4.843, 10.239], [1.554, 5.659, 8.288], [5.02, 3.163, 3.261], [6.904, 5.884, 7.468], [7.916, 1.769, 7.206], [0.584, 9.799, 7.708], [3.998, 8.673, 2.598], [8.669, 5.818, 0.915], [2.238, 2.978, 8.482], [7.603, 10.155, 8.098], [10.774, 9.605, 1.452], [7.095, 7.195, 8.511], [3.994, 6.421, 1.233], [9.278, 10.054, 10.507], [10.914, 0.794, 0.506], [3.849, 3.5, 8.962], [8.417, 0.903, 0.813], [8.164, 6.991, 4.45], [7.761, 4.975, 10.654], [7.329, 3.763, 9.487], [0.952, 9.681, 9.995]], "C": [[7.143, 9.575, 3.758], [4.252, 3.78, 10.532], [9.719, 8.588, 1.968], [1.515, 8.247, 10.123], [2.18, 4.461, 9.042], [9.711, 1.611, 1.206], [8.367, 5.556, 4.561], [8.288, 8.899, 10.343], [9.688, 3.38, 3.418], [10.743, 10.276, 10.95], [1.483, 10.592, 8.789], [7.282, 0.385, 1.748], [3.213, 7.364, 2.276], [8.339, 0.318, 7.375], [8.463, 1.213, 3.719], [1.165, 1.692, 0.152], [0.941, 7.28, 4.003], [1.009, 8.318, 7.282], [9.685, 5.621, 2.094], [6.296, 10.145, 9.092], [8.615, 2.968, 6.42], [6.573, 10.303, 1.076], [3.08, 6.209, 10.946], [4.903, 3.697, 7.732]], "O": [[4.266, 3.435, 2.152], [2.538, 1.116, 2.201], [4.723, 3.541, 4.543], [1.427, 0.237, 4.402], [6.211, 2.507, 3.058], [5.272, 5.913, 1.194], [8.33, 0.242, 10.505], [0.921, 9.899, 2.213], [3.412, 9.816, 3.095]], "Si": [[0.131, 7.828, 5.64], [3.285, 7.636, 9.647], [1.627, 1.406, 9.351], [5.79, 7.45, 6.671], [10.776, 3.008, 0.399], [0.031, 4.283, 2.436], [4.026, 3.968, 6.0], [6.145, 8.924, 2.27], [3.217, 10.264, 8.064], [2.062, 10.741, 3.002], [1.743, 7.244, 0.804], [5.694, 4.953, 10.825], [0.864, 4.831, 6.514], [8.014, 4.814, 6.18], [5.415, 8.467, 8.856], [4.986, 0.483, 8.945], [9.366, 4.031, 9.714], [7.372, 8.666, 5.42], [8.86, 8.667, 3.604], [1.276, 5.382, 4.24], [3.7, 6.488, 5.553], [9.821, 4.086, 7.45], [9.922, 10.474, 6.705], [8.281, 7.863, 0.922], [1.977, 2.785, 6.514], [0.543, 1.093, 5.547], [6.247, 2.398, 8.266], [9.474, 2.252, 4.898], [2.877, 8.019, 7.193], [10.84, 7.11, 2.366]]}}, "structure_relaxed_by_dft": {"cubic_cell_side_angstrom": 10.959, "positions_angstrom": {"B": [[7.729, 10.873, 3.329], [9.299, 2.06, 2.699], [5.883, 4.747, 8.184], [3.651, 3.058, 0.865], [7.948, 8.611, 8.799], [6.771, 5.65, 9.288], [2.619, 6.928, 3.73], [7.096, 10.05, 10.494], [1.397, 7.502, 8.668], [9.539, 8.856, 5.472], [7.075, 1.551, 2.908], [9.121, 4.804, 3.469], [2.392, 1.88, 1.006], [2.93, 4.847, 10.247], [1.543, 5.793, 8.271], [4.931, 3.166, 3.229], [7.071, 5.773, 7.512], [7.94, 1.794, 7.268], [0.561, 9.857, 7.686], [4.041, 8.619, 2.554], [8.675, 5.814, 0.962], [1.616, 3.173, 8.203], [7.587, 10.133, 8.085], [10.784, 9.575, 1.42], [7.096, 7.189, 8.5], [4.028, 6.354, 1.183], [9.28, 10.078, 10.471], [10.907, 0.788, 0.503], [3.738, 3.799, 8.937], [8.431, 0.871, 0.836], [8.201, 6.942, 4.539], [7.768, 5.027, 10.7], [7.275, 3.673, 9.735], [0.981, 9.761, 10.012]], "C": [[7.181, 9.531, 3.764], [4.121, 3.755, 10.497], [9.756, 8.567, 1.971], [1.609, 8.364, 10.178], [2.207, 4.516, 8.921], [9.722, 1.561, 1.281], [8.481, 5.493, 4.658], [8.319, 8.897, 10.31], [9.703, 3.329, 3.463], [10.735, 10.284, 10.941], [1.409, 10.689, 8.764], [7.271, 0.347, 1.746], [3.268, 7.305, 2.233], [8.296, 0.319, 7.361], [8.382, 1.233, 3.755], [1.116, 1.73, 0.076], [1.014, 7.112, 4.025], [1.077, 8.429, 7.288], [9.706, 5.6, 2.146], [6.238, 10.133, 9.089], [8.87, 2.94, 6.597], [6.595, 10.246, 1.062], [3.083, 6.221, 10.898], [4.789, 3.769, 7.732]], "O": [[4.174, 3.432, 2.122], [2.53, 1.044, 2.086], [4.709, 3.61, 4.516], [1.468, 0.226, 4.328], [6.064, 2.394, 3.021], [5.292, 5.797, 1.123], [8.34, 0.268, 10.511], [0.971, 9.823, 2.152], [3.446, 9.764, 3.05]], "Si": [[0.152, 7.617, 5.756], [3.325, 7.681, 9.69], [1.394, 1.516, 9.22], [5.95, 7.308, 6.569], [10.74, 3.005, 0.498], [0.043, 4.251, 2.468], [3.981, 4.116, 5.938], [6.19, 8.875, 2.273], [3.154, 10.525, 7.943], [2.094, 10.682, 2.93], [1.784, 7.274, 0.831], [5.688, 4.815, 10.752], [0.363, 5.435, 6.619], [8.325, 4.782, 6.298], [5.459, 8.384, 8.889], [4.985, 0.535, 8.983], [9.331, 4.028, 9.864], [7.446, 8.681, 5.475], [8.895, 8.592, 3.602], [1.483, 5.181, 4.156], [3.794, 6.594, 5.541], [10.265, 3.644, 7.739], [9.859, 10.416, 6.708], [8.34, 7.84, 0.899], [1.835, 3.027, 6.202], [0.571, 1.044, 5.477], [6.259, 2.46, 8.331], [9.476, 2.206, 4.946], [2.964, 8.121, 7.246], [10.884, 7.067, 2.413]]}}, "run_times": ["melt and quenches on learned NEPs in LAMMPS, and an anneal on PET-MAD-S 1.6, 6 runs (97 to 103 atoms): 2,668 to 4,630 s each on 4 vCPUs (AMD EPYC, Intel Xeon).", "r²SCAN+rVV10 relaxation in VASP, 6 runs (97 to 103 atoms): 407 to 1,862 s each on 16 vCPUs (AMD EPYC).", "r²SCAN response to a field in VASP, with no result, 2 runs: 69 to 73 s each on 16 vCPUs (AMD EPYC).", "r²SCAN+rVV10 elastic constants in VASP, 6 runs (97 to 103 atoms): 636 to 1,806 s each on 16 vCPUs (AMD EPYC, Intel Xeon).", "HSE06 levels in VASP, 4 runs (97 to 103 atoms): 55 to 183 s each on 16 vCPUs (AMD EPYC, Intel Xeon).", "r²SCAN optical spectrum in VASP, 4 runs (97 to 103 atoms): 426 to 584 s each on 16 vCPUs (AMD EPYC, Intel Xeon).", "r²SCAN response to a field in VASP, 2 runs (97 to 103 atoms): 1,617 to 1,803 s each on 16 vCPUs (AMD EPYC).", "r²SCAN response to a field in VASP (again, by damped steps, as the Born charges had missed their sum rule), 2 runs (97 to 103 atoms): 3,603 to 6,299 s each on 16 vCPUs (Intel Xeon).", "r²SCAN+rVV10 force constants in VASP, 2 runs (97 to 103 atoms): 731 to 811 s each on 16 vCPUs (AMD EPYC)."]}